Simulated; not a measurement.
{"formula": "Mn2FePt8", "space_group": "C2/m", "property": "electric field gradients and quadrupole couplings", "method": {"name": "r²SCAN", "program": "dft", "known_error": "These runs use the DFT code's usual PAW data, as the ground state did."}, "notes": ["The gradients are for atoms at rest. Vzz is the tensor's principal value of largest size. A coupling is the size of eQVzz/h, for the isotope's tabulated quadrupole moment Q (Stone, IAEA, INDC(NDS)-0833, 2021). A site's number counts its element's sites in the structure's order.", "Spin–orbit coupling is left out, which can move the gradients at and beside Pt. In our tests it moved some heavy elements' by next to nothing, and Bi's in Bi₂Se₃ by over half.", "The remaining notes are on the crystal's structure and ground state.", "r²SCAN puts the magnetic metals Cr, Fe and Co too low in energy beside many of their compounds, so one that has been made can seem unstable, most of all where that element is among its competing phases.", "r²SCAN can give a metal moments that are too large, or that the real one lacks, and can choose the wrong order."], "caution": "Some of these results are doubtful; see the notes after them.", "structure": {"cell": {"a": 14.006, "b": 3.929, "c": 6.194, "beta": 106.05}, "sites": [["Mn", "4i", 0.275, 0, 0.3579], ["Fe", "2a", 0, 0, 0], ["Pt", "4i", 0.0947, 0, 0.449], ["Pt", "4i", 0.18, 0, 0.9159], ["Pt", "4i", 0.3614, 0, 0.8121], ["Pt", "4i", 0.4546, 0, 0.2724]], "relaxed_in": "r²SCAN", "starting_structure": "a calculated one from the Alexandria database"}, "values": {"sites": {"Mn": {"Vzz_1e21_V_per_m2": -1.74, "asymmetry": 0.11, "isotope": "55Mn", "quadrupole_coupling_size_MHz": 13.9, "highest_NQR_line_MHz": 4.15}, "Fe": {"Vzz_1e21_V_per_m2": -2.13, "asymmetry": 0.02}, "Pt1": {"Vzz_1e21_V_per_m2": 5.69, "asymmetry": 0.01}, "Pt2": {"Vzz_1e21_V_per_m2": 3.37, "asymmetry": 0.48}, "Pt3": {"Vzz_1e21_V_per_m2": -7.2, "asymmetry": 0.24}, "Pt4": {"Vzz_1e21_V_per_m2": -3.73, "asymmetry": 0.58}}}, "ground_state": {"method": "r²SCAN", "program": "dft", "energy_above_hull_meV_per_atom": 74, "magnetic_order": "ferrimagnetic", "kind_of_order_is_decided_in_this_method": false}, "notes_on_the_results": {"notes": ["By Löwdin's projections in the DFT code, Pt1's d orbitals hold 9.06 electrons, and dxy + dx²−y² − (dxz + dyz)/2 − dz² is −0.04, with z along the axis of Vzz; Pt3's d orbitals hold 9.05 electrons, and dxy + dx²−y² − (dxz + dyz)/2 − dz² is +0.04, with z along the axis of Vzz; Pt4's d orbitals hold 9.04 electrons, and dxy + dx²−y² − (dxz + dyz)/2 − dz² is +0.02, with z along the axis of Vzz. These counts move charge from anions to cations, so they compare only between sites with like neighbours, and to about 0.03 electron. A positive imbalance makes Vzz more positive, but uneven p orbitals, which aren't counted, often outweigh it.", "The gradient at Pt1, Pt2, Pt3 and Pt4 is what is left of large parts that cancel.", "At Mn and Fe, a coarser mesh of k-points may change the gradient by up to a quarter, or by 0.04 × 10²¹ V/m² where it is small.", "We haven't compared a gradient at Pt1, Pt2, Pt3 and Pt4 with measurement, so the known error doesn't cover it.", "The gradients are those of the magnetic state, whose order, uneven filling of the orbitals or slight distortion can give a site a gradient or an asymmetry that the structure's symmetry forbids. Where it makes a site's atoms differ, the largest is given. Vzz runs from +4.40 to +5.69 at Pt1, from +3.21 to +3.37 at Pt2, from −7.20 to −6.69 at Pt3, from −3.73 to −2.76 at Pt4 and from −1.74 to −1.59 at Mn. An NQR line leaves out the hyperfine field of that order, which would split it.", "The remaining notes are on the crystal's structure and ground state.", "The magnetic order is undecided, since the lowest states are too close to rank with confidence.", "In its magnetic order, a distortion shifts atoms by up to 0.02 Å, which is averaged out in the structure that is given."]}, "run_times": {"this_property": ["r²SCAN single point with electric field gradients (11 atoms, 1,280 k-points, spin-polarised): 6.1 min on 16 vCPUs (Intel Xeon).", "r²SCAN single point with electric field gradients on a coarser k-mesh as a check (11 atoms, 600 k-points, spin-polarised): 94 s on 16 vCPUs (Intel Xeon).", "r²SCAN single point (11 atoms, 600 k-points, spin-polarised): 3.7 min on 16 vCPUs (Intel Xeon).", "Together these used 3.0 vCPU-hours."]}}